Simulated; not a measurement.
{"material": "Os(0001) on LaScO₃(001) (orthorhombic perovskite structure)", "family": "metal films on oxides and halides", "design": {"metal": "Os(0001)", "substrate": "LaScO3(001)"}, "interface": "Os(0001) on LaScO₃(001) (orthorhombic perovskite structure)", "metal_structure": "hcp", "model": "A clean film on a clean face, at 0 K. It is strained to a common cell with at least six of its atoms to a layer, and never to a smaller one or a multiple of that, even where the two lattices match, so it usually meets the face at many different sites. The work of adhesion is the work to part them, or twice the metal's surface energy if that is less. The contact angle follows from it by the Young–Dupré equation.", "method": "r²SCAN+rVV10 with PAW at 450 eV, in the DFT code. The learned potential PET-MAD searched for the face's reconstruction and the film's placing, and DFT relaxed the lowest that it found, with the ceramic's lower half held and the film's outer layers rigid. There is no dipole correction. Each material's crystal and surface energy, and an insulator's band edges, were calculated once beforehand, and aren't among this design's timed runs.", "check_against_measurements": {"summary": "The work of adhesion was compared with published wetting, mostly read at second hand (Harding 1970, Ogino 1973, Li 1992, Gladkikh 2015, and others). Nearly all is of liquid drops, whose works were divided by 0.78, the median ratio of the liquids' measured tensions to the calculated surface energies. On 46 pairs, changes were 0.73 J/m² off, against 0.84 for predicting none, but changes of substrate alone were no better than predicting none, and Fe, Co and Ni on silica came out about 1 J/m² too low. So the least change is supported only for a change of metal. A single contact angle, fitted to all pairs, does better, at 0.60. Pairs that reacted in the laboratory were left out, though some are allowed here, such as Ti on MgO. The angle was not scored, and the height and the barrier are unchecked. Three pairs that were found later, on Y₂O₃ and BaTiO₃, were missed by 0.4 to 0.6 J/m², and leave those figures nearly as they are. Only 16 of the listed crystals were compared, so the rest are unchecked, as are films of Sb, Bi and compounds.", "properties": {"work of adhesion": {"bar": "missed, with an error in a change of 0.73 J/m² where at most 0.45 was allowed, and 73% of signs right where 80% were needed", "least_change_taken_as_resolved": "0.8 J/m²"}}, "failed": {"a work of adhesion's change between two substrates": "an error in a change of 0.68 J/m², against a bar of 0.45 and 0.60 for predicting no change"}}, "work_of_adhesion_J_per_m2": 1.78, "work_to_part_J_per_m2": 1.78, "work_to_part_before_sides_relax_J_per_m2": 2.37, "work_to_part_by_PET_MAD_J_per_m2": 1.33, "given_back_as_sides_relax_J_per_m2": {"film": 0.15, "ceramic": 0.44}, "contact_angle_degrees": 121, "metal_surface_energy_J_per_m2": 3.64, "ceramic_surface_energy_mean_of_both_faces_J_per_m2": 1.52, "first_layer_above_highest_ceramic_atom_angstrom": 1.8, "first_layer_to_nearest_ceramic_atom": {"Os–O": {"least_angstrom": 2.06, "mean_angstrom": 2.6, "film_atoms": 14, "film_atoms_near_the_least": 8, "near_means_within_angstrom": 0.35}, "Os–La": {"least_angstrom": 2.99, "mean_angstrom": 3.53, "film_atoms": 14, "film_atoms_near_the_least": 4, "near_means_within_angstrom": 0.35}, "Os–Sc": {"least_angstrom": 2.92, "mean_angstrom": 3.44, "film_atoms": 14, "film_atoms_near_the_least": 6, "near_means_within_angstrom": 0.35}}, "in_the_top_angstrom_of_a_cell_of_the_bare_face": "3 O, 2 La and 2 Sc", "area_angstrom2": 93.2, "film_principal_strains": [0.0672, -0.0333], "angle_as_laid_between_film_shortest_in_plane_bond_and_face_shortest_repeat_degrees": 25.0, "k_mesh": [3, 3, 1], "electron_barrier_with_HSE06_edges_eV": 2.37, "ceramic_HSE06_gap_on_its_mesh_eV": 5.86, "barrier_range_over_the_middle_atoms_eV": 0.4, "barrier_definition": "The bulk's HSE06 conduction edge, lined up on the electrostatic potential at the slab's middle atoms, less the slab's r²SCAN+rVV10 Fermi level. The range is the span of those atoms' line-ups. That span is between single sites of a thin, relaxed slab, and isn't the mean's error. In 173 test designs the innermost atoms alone moved the mean by at most about 0.25 eV.", "bulk_HSE06_and_r2SCAN_edges_seconds_on_16_CPUs": 309, "crystals": ["LaScO₃ is indexed in Pnma, with a = 5.776 Å, b = 8.071 Å, c = 5.665 Å, as DFT relaxed it. It started from the Crystallography Open Database's entry 1532823, which PET-MAD relaxed first."], "structure_relaxed_by_PET_MAD": {"cell_angstrom": [[5.776, 8.071, 0.0], [-5.776, 8.071, 0.0], [0.0, 0.0, 29.681]], "elements": ["O", "O", "O", "O", "O", "O", "La", "La", "Sc", "Sc", "Sc", "Sc", "La", "La", "O", "O", "O", "O", "O", "O", "O", "O", "O", "O", "O", "O", "La", "La", "Sc", "Sc", "Sc", "Sc", "La", "La", "O", "O", "O", "O", "O", "O", "O", "O", "O", "O", "O", "O", "La", "La", "Sc", "Sc", "Sc", "Sc", "La", "La", "O", "O", "O", "O", "O", "O", "O", "O", "O", "O", "O", "O", "La", "La", "Sc", "Sc", "Sc", "Sc", "La", "La", "O", "O", "O", "O", "O", "O", "Os", "Os", "Os", "Os", "Os", "Os", "Os", "Os", "Os", "Os", "Os", "Os", "Os", "Os", "Os", "Os", "Os", "Os", "Os", "Os", "Os", "Os", "Os", "Os", "Os", "Os", "Os", "Os", "Os", "Os", "Os", "Os", "Os", "Os", "Os", "Os", "Os", "Os", "Os", "Os", "Os", "Os", "Os", "Os", "Os", "Os", "Os", "Os", "Os", "Os", "Os", "Os", "Os", "Os", "Os", "Os"], "positions_angstrom": [[-2.062, 12.186, 5.5], [-2.062, 4.114, 5.5], [3.713, 8.003, 5.502], [-2.063, 8.003, 5.502], [0.271, 10.094, 5.806], [0.271, 2.022, 5.806], [2.697, 6.058, 6.321], [-3.078, 6.058, 6.321], [5.529, 8.155, 6.372], [-0.246, 8.155, 6.372], [-0.246, 3.96, 6.371], [-0.246, 12.032, 6.371], [-3.091, 10.094, 6.149], [2.684, 10.094, 6.149], [0.149, 6.058, 6.53], [0.149, 14.13, 6.53], [1.631, 3.757, 7.514], [1.631, 11.828, 7.514], [-4.145, 8.366, 7.516], [1.63, 8.366, 7.516], [-1.11, 11.755, 8.126], [-1.11, 3.684, 8.126], [-1.109, 8.428, 8.128], [4.666, 8.428, 8.128], [3.124, 6.056, 8.607], [-2.651, 6.056, 8.607], [0.253, 2.021, 9.157], [0.253, 10.093, 9.157], [-2.899, 8.07, 9.166], [2.876, 8.07, 9.166], [2.877, 4.042, 9.165], [2.877, 12.114, 9.165], [-0.192, 14.127, 9.18], [-0.192, 6.056, 9.18], [-3.073, 10.092, 9.693], [2.703, 10.092, 9.693], [1.18, 4.453, 10.339], [1.18, 12.525, 10.339], [1.18, 7.654, 10.339], [-4.596, 7.654, 10.339], [-1.698, 12.553, 10.838], [-1.715, 4.473, 10.879], [4.062, 7.668, 10.885], [-1.715, 7.62, 10.876], [-0.183, 10.047, 11.492], [-0.212, 2.045, 11.525], [2.694, 6.05, 11.984], [-3.132, 6.047, 11.993], [5.759, 8.092, 12.016], [-0.005, 8.024, 12.012], [-0.015, 4.068, 11.99], [-0.016, 12.098, 12.014], [-2.658, 10.104, 12.04], [3.086, 10.075, 12.055], [0.245, 6.029, 12.574], [0.222, 14.144, 12.55], [1.724, 3.609, 13.179], [1.706, 11.673, 13.152], [-4.063, 8.542, 13.223], [1.741, 8.443, 13.172], [-1.289, 11.58, 13.532], [-1.318, 3.776, 13.794], [-1.228, 8.227, 13.763], [4.551, 8.552, 13.726], [3.342, 6.054, 14.33], [-3.031, 6.061, 14.497], [0.208, 2.177, 14.739], [0.05, 9.975, 14.833], [-2.955, 8.142, 14.944], [2.848, 8.053, 14.892], [2.987, 4.077, 14.866], [2.634, 12.033, 14.936], [-0.049, 14.307, 14.885], [-0.367, 5.964, 14.874], [-2.539, 10.162, 15.49], [2.464, 10.03, 15.515], [1.137, 4.261, 15.651], [0.587, 12.138, 15.625], [1.098, 7.528, 15.761], [-4.825, 8.328, 15.799], [-1.511, 16.144, 17.757], [-1.036, 19.223, 17.799], [0.643, 14.544, 17.906], [0.936, 17.222, 17.731], [1.389, 20.371, 17.685], [1.738, 23.192, 17.697], [2.302, 9.977, 17.673], [2.675, 12.817, 17.815], [3.139, 15.658, 17.868], [3.406, 18.439, 17.599], [-1.86, 13.504, 17.762], [5.041, 13.889, 17.861], [5.527, 16.826, 17.795], [0.184, 11.779, 17.647], [-0.983, 14.748, 19.912], [-0.579, 17.573, 19.844], [1.045, 12.92, 19.878], [1.524, 15.935, 19.915], [1.897, 18.728, 19.762], [2.334, 21.664, 19.825], [-3.068, 16.44, 19.807], [3.16, 11.261, 19.856], [3.525, 14.094, 19.944], [3.999, 17.108, 19.849], [4.354, 19.856, 19.761], [-0.111, 20.493, 19.882], [6.023, 15.266, 19.88], [0.7, 10.185, 19.777], [-1.506, 16.256, 22.026], [-1.094, 19.139, 22.026], [0.557, 14.527, 22.026], [0.969, 17.41, 22.026], [1.382, 20.292, 22.026], [1.794, 23.175, 22.026], [2.207, 9.915, 22.026], [2.62, 12.797, 22.026], [3.032, 15.68, 22.026], [3.445, 18.562, 22.026], [-1.919, 13.374, 22.026], [5.095, 13.95, 22.026], [5.507, 16.833, 22.026], [0.144, 11.644, 22.026], [-0.956, 14.719, 24.181], [-0.543, 17.602, 24.181], [1.107, 12.989, 24.181], [1.519, 15.872, 24.181], [1.932, 18.755, 24.181], [2.344, 21.637, 24.181], [-3.019, 16.449, 24.181], [3.17, 11.26, 24.181], [3.582, 14.142, 24.181], [3.995, 17.025, 24.181], [4.407, 19.908, 24.181], [-0.131, 20.484, 24.181], [6.057, 15.296, 24.181], [0.694, 10.107, 24.181]]}, "structure_relaxed_by_DFT": {"cell_angstrom": [[5.776, 8.071, 0.0], [-5.776, 8.071, 0.0], [0.0, 0.0, 29.681]], "elements": ["O", "O", "O", "O", "O", "O", "La", "La", "Sc", "Sc", "Sc", "Sc", "La", "La", "O", "O", "O", "O", "O", "O", "O", "O", "O", "O", "O", "O", "La", "La", "Sc", "Sc", "Sc", "Sc", "La", "La", "O", "O", "O", "O", "O", "O", "O", "O", "O", "O", "O", "O", "La", "La", "Sc", "Sc", "Sc", "Sc", "La", "La", "O", "O", "O", "O", "O", "O", "O", "O", "O", "O", "O", "O", "La", "La", "Sc", "Sc", "Sc", "Sc", "La", "La", "O", "O", "O", "O", "O", "O", "Os", "Os", "Os", "Os", "Os", "Os", "Os", "Os", "Os", "Os", "Os", "Os", "Os", "Os", "Os", "Os", "Os", "Os", "Os", "Os", "Os", "Os", "Os", "Os", "Os", "Os", "Os", "Os", "Os", "Os", "Os", "Os", "Os", "Os", "Os", "Os", "Os", "Os", "Os", "Os", "Os", "Os", "Os", "Os", "Os", "Os", "Os", "Os", "Os", "Os", "Os", "Os", "Os", "Os", "Os", "Os"], "positions_angstrom": [[-2.062, 12.186, 5.5], [-2.062, 4.114, 5.5], [3.713, 8.003, 5.502], [-2.063, 8.003, 5.502], [0.271, 10.094, 5.806], [0.271, 2.022, 5.806], [2.697, 6.058, 6.321], [-3.078, 6.058, 6.321], [5.529, 8.155, 6.372], [-0.246, 8.155, 6.372], [-0.246, 3.96, 6.371], [-0.246, 12.032, 6.371], [-3.091, 10.094, 6.149], [2.684, 10.094, 6.149], [0.149, 6.058, 6.53], [0.149, 14.13, 6.53], [1.631, 3.757, 7.514], [1.631, 11.828, 7.514], [-4.145, 8.366, 7.516], [1.63, 8.366, 7.516], [-1.11, 11.755, 8.126], [-1.11, 3.684, 8.126], [-1.109, 8.428, 8.128], [4.666, 8.428, 8.128], [3.124, 6.056, 8.607], [-2.651, 6.056, 8.607], [0.253, 2.021, 9.157], [0.253, 10.093, 9.157], [-2.899, 8.07, 9.166], [2.876, 8.07, 9.166], [2.877, 4.042, 9.165], [2.877, 12.114, 9.165], [-0.192, 14.127, 9.18], [-0.192, 6.056, 9.18], [-3.073, 10.092, 9.693], [2.703, 10.092, 9.693], [1.18, 4.453, 10.339], [1.18, 12.525, 10.339], [1.18, 7.654, 10.339], [-4.596, 7.654, 10.339], [-1.703, 12.538, 10.829], [-1.715, 4.451, 10.874], [4.053, 7.676, 10.879], [-1.716, 7.626, 10.859], [-0.198, 10.059, 11.514], [-0.181, 2.026, 11.513], [2.676, 6.039, 11.974], [-3.115, 6.038, 11.994], [5.754, 8.081, 12.012], [-0.017, 8.029, 12.011], [-0.012, 4.041, 12.003], [-0.013, 12.103, 11.99], [-2.667, 10.089, 12.062], [3.1, 10.067, 12.066], [0.199, 6.024, 12.552], [0.188, 14.142, 12.496], [1.735, 3.606, 13.152], [1.727, 11.698, 13.112], [-4.104, 8.529, 13.255], [1.694, 8.458, 13.19], [-1.247, 11.738, 13.589], [-1.266, 3.691, 13.765], [-1.263, 8.265, 13.708], [4.52, 8.531, 13.717], [3.15, 6.084, 14.305], [-2.916, 6.032, 14.413], [0.236, 2.088, 14.754], [0.053, 10.022, 14.787], [-2.948, 8.079, 14.935], [2.82, 8.083, 14.893], [2.935, 4.078, 14.875], [2.688, 12.036, 14.893], [-0.163, 14.16, 14.806], [-0.298, 5.977, 14.852], [-2.627, 10.142, 15.412], [2.468, 10.05, 15.479], [1.091, 4.212, 15.633], [0.702, 12.143, 15.608], [0.959, 7.753, 15.869], [-4.868, 8.019, 15.902], [-1.468, 16.212, 17.715], [-1.003, 19.266, 17.742], [0.699, 14.689, 17.762], [1.014, 17.31, 17.725], [1.448, 20.387, 17.66], [1.822, 23.217, 17.696], [2.365, 10.027, 17.642], [2.752, 12.859, 17.769], [3.204, 15.7, 17.794], [3.465, 18.494, 17.566], [-1.81, 13.541, 17.674], [5.118, 13.95, 17.823], [5.605, 16.798, 17.683], [0.262, 11.825, 17.617], [-0.918, 14.764, 19.808], [-0.499, 17.646, 19.788], [1.124, 13.014, 19.784], [1.586, 15.938, 19.846], [1.99, 18.799, 19.723], [2.412, 21.676, 19.766], [-2.976, 16.504, 19.757], [3.221, 11.297, 19.786], [3.603, 14.177, 19.848], [4.063, 17.125, 19.766], [4.444, 19.932, 19.708], [-0.056, 20.523, 19.819], [6.104, 15.344, 19.823], [0.757, 10.185, 19.717], [-1.424, 16.302, 21.908], [-1.012, 19.184, 21.908], [0.638, 14.572, 21.908], [1.051, 17.455, 21.908], [1.464, 20.337, 21.908], [1.876, 23.22, 21.908], [2.289, 9.96, 21.908], [2.701, 12.842, 21.908], [3.114, 15.725, 21.908], [3.526, 18.608, 21.908], [-1.837, 13.419, 21.908], [5.176, 13.995, 21.908], [5.589, 16.878, 21.908], [0.226, 11.689, 21.908], [-0.874, 14.764, 24.064], [-0.462, 17.647, 24.064], [1.188, 13.034, 24.064], [1.601, 15.917, 24.064], [2.014, 18.8, 24.064], [2.426, 21.682, 24.064], [-2.937, 16.494, 24.064], [3.251, 11.305, 24.064], [3.664, 14.188, 24.064], [4.076, 17.07, 24.064], [4.489, 19.953, 24.064], [-0.049, 20.529, 24.064], [6.139, 15.341, 24.064], [0.776, 10.152, 24.064]]}, "notes_on_the_results": {"warnings": ["The ceramic's top, from which the height is taken, is at its highest O, and 0.21 Å above the bare face's. Of the atoms in its outer 1 Å, 2 of 6 O have risen by 0.18 to 0.21 Å, 1 of 4 Sc has risen by 0.11 Å and 2 of 4 La have sunk by 0.24 to 0.27 Å. The rest have kept their heights within 0.1 Å."]}, "run_times": ["search of a film's placings with PET-MAD (136 atoms): 176 s on 16 vCPUs (AMD EPYC).", "r²SCAN+rVV10 relaxation of a slab, 5 runs (56 to 136 atoms): 56 to 1,085 s each on 16 vCPUs (AMD EPYC).", "r²SCAN+rVV10 levels of a slab (136 atoms): 156 s on 16 vCPUs (Intel Xeon)."]}